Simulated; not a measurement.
{"formula": "K2CO3", "space_group": "C2/c", "property": "point defect", "of": {"defect": "Yb on K's site", "site": ["K", "4a", 0, 0, 0]}, "method": {"name": "r²SCAN supercell at one k-point, searched from several starting structures in PBEsol, corrected for its size, and set against HSE06's band edges", "program": "VASP 6.6.1, with our DFT code for the band edges and the permittivity, and pydefect 0.10.1 for the correction", "known_error": "Levels of a 4f shell weren't checked against measurement, but in r²SCAN Eu's lay 1.1 and 2.9 eV nearer the valence band, in two crystals, than an empirical model of spectra puts them; formation energies were 0.5 eV off for Schottky and Frenkel pairs, nearly all in halides, and a like calculation of neutral oxygen vacancies was 0.8 eV off."}, "notes": ["Only the nearest neighbours are listed, so longer bonds may be left out.", "The remaining notes are on the crystal's structure and ground state.", "The gap in r²SCAN is typically 20 to 30% too narrow, by our tests."], "caution": "Some of these results are doubtful; see the notes after them.", "structure": {"cell": {"a": 5.592, "b": 10.033, "c": 6.752, "beta": 100.83}, "sites": [["K", "4a", 0, 0, 0], ["K", "4e", 0, 0.3344, 0.25], ["C", "4e", 0, 0.6681, 0.25], ["O", "4e", 0, 0.7969, 0.25], ["O", "8f", 0.1719, 0.3959, 0.6872]], "relaxed_in": "r²SCAN", "starting_structure": "a calculated one from the Materials Project"}, "values": {"stable_charges": null, "transition_levels": null, "formation_energy_with_fermi_level_at_valence_band_top_eV": null, "formation_energy_with_fermi_level_in_mid_gap_eV": null}, "ground_state": {"method": "r²SCAN", "program": "our DFT code", "energy_above_hull_meV_per_atom": 0, "magnetic_order": "none"}, "notes_on_the_results": {"notes": ["Charges from +2 to −1 were calculated, in a supercell of 60 atoms whose images lie 9.5 Å apart. There, at one mean-value k-point, away from Γ, VASP relaxed 15 defect structures with PBEsol, and then, with r²SCAN, the best at each charge that the defect held. A relaxation stops, often at its first step in the second functional, once it is predicted to gain under 4 meV more in the first or 8 meV in the second, and that gain is counted. One that runs out of steps may have up to 50 meV left. The size correction (after Kumagai and Oba) uses a static permittivity of 5.9 to 7.9 by axis. Of two sites it is on the one that is lowest at a charge of +1, by 0.46 eV in PBEsol. Its other charges were started only there, and on another site its levels may differ.", "The band edges are HSE06's, by our DFT code, 5.8 eV apart. Aligned by the mean electrostatic potential, HSE06's valence-band top lies 0.89 eV below r²SCAN's, and its conduction-band bottom 0.31 eV above r²SCAN's, whose gap is 4.60 eV with the supercell's settings. Unless it is said below, a deep level stays put while those edges move, so its depth changes by that edge's shift.", "The defect's levels aren't settled, since at a charge of +2 a run didn't finish or didn't settle.", "The study goes on without counting those runs of the defect, so none of the numbers below is settled. That leaves no calculated state at a charge of +2, though one there may be stable. It may lie far lower, so any formation energy below may be far too high, and any charge beyond those that were calculated is a guess. As the Fermi level rises through the gap, the defect's charge goes from +1 to 0, then −1. (+1/0) lies 5.30 eV above the valence-band top and 0.49 eV below the conduction-band bottom. (0/−1) lies 5.43 eV above the valence-band top and 0.37 eV below the conduction-band bottom.", "At a charge of +1, it has 6 O at 2.35 to 2.41 Å, where K had 6 O at 2.63 to 2.73 Å. At a charge of 0, with one unpaired electron and 50% of the atoms' spin on one C and one Yb, it has 6 O at 2.26 to 2.51 Å, where K had 6 O at 2.63 to 2.73 Å, and lies 0.3 Å off the site. At a charge of −1, it has 6 O at 2.24 to 2.69 Å and 1 C at 2.57 Å, where K had 6 O at 2.63 to 2.73 Å, and lies 0.4 Å off the site.", "Formation energy, not settled: 1.39 eV with the Fermi level in mid-gap (−1.51 eV at the valence-band top and 3.43 eV at the conduction-band bottom), under the conditions of growth that favour the defect most, with chemical potentials, counted from the elements at 0 K, of −3.72 eV for Yb and −0.78 eV for K, in equilibrium with elemental C and solid Yb₂O₃ from the Materials Project. Where the energy is below zero, the defect would form until it had moved the Fermi level.", "At a charge of 0 the defect can capture a hole from the valence-band top, which frees 5.30 eV. Its luminescence isn't settled, since its levels aren't, so these numbers are only for information. The atoms then move, by 5.7 amu^½ Å in mass-weighted distance, and give 1.97 eV to phonons, so the emission peaks at 3.34 eV. Of that relaxation, 0.46 eV is the correction for the cell's size, mostly for the ions' polarisation beyond it. The motion and its forces are only those within the cell. By the forces that set off that motion, the phonons' mean energy is 70 meV, and so the Huang–Rhys factor is 28. That makes the band 0.87 eV wide at half its height in the cold, and 0.93 eV at 300 K. The two states' parabolas cross 1.4 eV up, which is the classical barrier to capture without light. Any error in HSE06's gap passes into these energies.", "At a charge of +2 at least one starting structure didn't settle, or rearranged the whole cell, and is left out. Where Yb has a partly filled d or f shell, its levels are less sure, since r²SCAN misplaces such a shell. Spin–orbit coupling is left out, though it is strong in the f shell of Yb. Not every starting structure settled in the search for a distortion that traps an electron at a charge of +1, so a lower state at a charge of 0 may have been missed.", "These further numbers aren't settled. At a charge of 0 the search for a trapped electron found one that is bound by 0.78 eV, but its level reached the gap's other edge, where this method can't follow it. The distortion that traps the electron costs 0.77 eV, so that its light would peak at 4.24 eV.", "Another form of this crystal is 2 meV per atom lower, so this one may be unstable to a distortion that this supercell can't hold."]}, "run_times": {"this_property": ["Our DFT code, r²SCAN single point (12 atoms, 48 k-points): 5 s on 4 vCPUs (AMD EPYC).", "Our DFT code, HSE06 single point with band energies (12 atoms, 30 k-points, bands at 1 k-point): 27 s on 16 vCPUs (AMD EPYC).", "Our DFT code, r²SCAN single point with band energies (12 atoms, 108 k-points, bands at 4 k-points): 6 s on 4 vCPUs (AMD EPYC).", "Our DFT code, r²SCAN DFPT Γ-point phonons, permittivity and Born charges with their ground state (12 atoms, 48 k-points, further k-points of its own for the field's response): 20 s on 16 vCPUs (AMD EPYC).", "pydefect, finite-size charge corrections, 16 runs: 2 to 4 s each on 4 vCPUs (AMD EPYC), summing to 37 s.", "Its runs, timed or not, include those on the perfect crystal, and any on an element, but not those behind its hull of competing phases."]}}